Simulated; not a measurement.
{"formula": "ZnSnAsP", "space_group": "Cc", "property": "Raman spectrum", "method": {"name": "harmonic modes at Γ, from force constants, Born charges and Raman tensors by perturbation theory in r²SCAN, with Placzek's formula for a powder's areas at 532 nm and 300 K, off resonance", "program": "The DFT code, with our own scripts for the modes, their symmetries and their areas", "known_error": "In our tests on 40 insulators, half of 110 measured Raman lines were met within 1.4%, and nine in ten within 7%; the line of largest area was the one that is measured strongest in 8 of 10 crystals (whose spectra we took from memory), and no efficiency was set against a measured one."}, "notes": ["Strongest means of largest area. Widths aren't calculated, and a narrow line may stand taller.", "Only a few kinds of bond are examined in naming a mode's motion, so it may also stretch others.", "Stability away from Γ wasn't calculated.", "The values leave out spin–orbit coupling."], "caution": "Some of these results are doubtful; see the notes after them.", "values": {"lines_allowed_by_symmetry": 21, "strongest_line_cm-1": 209, "strongest_line_percent_of_area": 26, "strongest_line_efficiency_1e-9_per_cm_per_sr": 7100, "total_efficiency_1e-9_per_cm_per_sr": 27000, "lines": [{"frequency_cm-1": 74, "symmetry": "A′", "area_percent_of_strongest": "<1", "kinetic_energy_and_motion": "Sn 38%, Zn 32%, As 26%"}, {"frequency_cm-1": 74, "symmetry": "A″", "area_percent_of_strongest": "<1", "kinetic_energy_and_motion": "Sn 38%, Zn 32%, As 25%"}, {"frequency_cm-1": 94, "symmetry": "A′", "area_percent_of_strongest": 5, "kinetic_energy_and_motion": "Zn 41%, Sn 41%"}, {"frequency_cm-1": 97, "symmetry": "A″", "area_percent_of_strongest": 2, "kinetic_energy_and_motion": "Sn 46%, Zn 38%"}, {"frequency_cm-1": 103, "symmetry": "A″", "area_percent_of_strongest": 18, "kinetic_energy_and_motion": "Sn 35%, Zn 35%, As 24%"}, {"frequency_cm-1": 105, "symmetry": "A′", "area_percent_of_strongest": 17, "kinetic_energy_and_motion": "Zn 44%, Sn 33%"}, {"frequency_cm-1": 169, "symmetry": "A′", "area_percent_of_strongest": 12, "kinetic_energy_and_motion": "Zn 68%, Sn 31%"}, {"frequency_cm-1": 169, "symmetry": "A″", "area_percent_of_strongest": 11, "kinetic_energy_and_motion": "Zn 69%, Sn 30%"}, {"frequency_cm-1": 197, "symmetry": "A″", "area_percent_of_strongest": "<1", "kinetic_energy_and_motion": "Zn 53%, Sn 46%"}, {"frequency_cm-1": 207, "symmetry": "A″", "area_percent_of_strongest": 18, "kinetic_energy_and_motion": "As 73%, Zn 18%; stretches Zn–As"}, {"frequency_cm-1": 209, "symmetry": "A′", "area_percent_of_strongest": 100, "kinetic_energy_and_motion": "As 75%"}, {"frequency_cm-1": 217, "symmetry": "A″", "area_percent_of_strongest": 5, "kinetic_energy_and_motion": "As 77%, Sn 15%"}, {"frequency_cm-1": 224, "symmetry": "A′", "area_percent_of_strongest": 8, "kinetic_energy_and_motion": "As 58%, Zn 37%; stretches Zn–As"}, {"frequency_cm-1": 232, "symmetry": "A″", "area_percent_of_strongest": 15, "kinetic_energy_and_motion": "As 65%, Sn 26%"}, {"frequency_cm-1": 232, "symmetry": "A′", "area_percent_of_strongest": 24, "kinetic_energy_and_motion": "As 65%, Sn 31%"}, {"frequency_cm-1": 304, "symmetry": "A″", "area_percent_of_strongest": 20, "kinetic_energy_and_motion": "P 86%; stretches Zn–P"}, {"frequency_cm-1": 309, "symmetry": "A′", "area_percent_of_strongest": 74, "kinetic_energy_and_motion": "P 86%"}, {"frequency_cm-1": 320, "symmetry": "A′", "area_percent_of_strongest": 13, "kinetic_energy_and_motion": "P 78%, Zn 18%; stretches Zn–P"}, {"frequency_cm-1": 328, "symmetry": "A″", "area_percent_of_strongest": 13, "kinetic_energy_and_motion": "P 93%"}, {"frequency_cm-1": 334, "symmetry": "A″", "area_percent_of_strongest": 10, "kinetic_energy_and_motion": "P 84%; stretches Zn–P"}, {"frequency_cm-1": 334, "symmetry": "A′", "area_percent_of_strongest": 20, "kinetic_energy_and_motion": "P 85%"}], "optical_modes_by_where_symmetry_allows_them": {"Raman and infrared": "10A′ + 11A″"}, "mean_electronic_permittivity": 11.92}, "structure": {"cell": {"a": 8.142, "b": 8.142, "c": 7.057, "beta": 125.21}, "sites": [["Zn", "4a", 0, 0.1351, 0], ["Sn", "4a", 0.0123, 0.3784, 0.5003], ["As", "4a", 0.1202, 0.1117, 0.7502], ["P", "4a", 0.1429, 0.3656, 0.2503]], "relaxed_in": "r²SCAN", "starting_structure": "a calculated one from the Open Quantum Materials Database"}, "ground_state": {"method": "r²SCAN", "program": "dft", "energy_above_hull_meV_per_atom": 2, "magnetic_order": "none"}, "notes_on_the_results": {"notes": ["The line at 309 cm⁻¹ is 74% as strong as the strongest, so the calculation's error could make them change places.", "In the vibration at 209 cm⁻¹, with the largest move of an atom taken as 0.1 Å, the first-order changes of length include +0.06 to +0.08 Å for Zn–As (2.47 Å long) and −0.09 to −0.08 Å for Sn–As (2.61 Å long).", "With a least direct gap of only 0.76 eV in r²SCAN, the Raman strengths are rough, and in our test a gap of 1.2 eV gave ZnO the wrong strongest line. They grow fast as a gap narrows, so any error in the gap shows in them, and a laser of 2.33 eV that is near the real gap, or above it, gives other strengths, by resonance.", "Polar modes are given at their transverse frequencies, with only the Raman area that is scattered within about 15 cm⁻¹ of those. Their longitudinal and oblique waves scatter at other frequencies, up to 344 cm⁻¹, and are left out of the lines, the total and the shares.", "The remaining notes are on the crystal's structure and ground state.", "At its size, the gap in r²SCAN is typically 20 to 40% too narrow, by our tests, and can be under half the real one."]}, "run_times": {"this_property": ["r²SCAN DFPT Γ-point phonons, permittivity and Born charges with their ground state (8 atoms, 200 k-points, further k-points of its own for the field's response): 3.6 min on 16 vCPUs (AMD EPYC).", "r²SCAN DFPT Raman tensors and χ⁽²⁾ with their ground state (8 atoms, 4×4×4 k-mesh, 8×8×8 k-mesh for the density and further k-points of its own for the field's response): 27 min on 16 vCPUs (AMD EPYC).", "Together these used 8.2 vCPU-hours."]}}